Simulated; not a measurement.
{"formula": "MnBr2", "space_group": "P-3m1", "property": "relaxed structure and ground state", "method": {"name": "rVV10", "program": "VASP 6.6.1", "in_general": "The crystal is relaxed with density functional theory in VASP, a plane-wave PAW code, using rVV10, a nonlocal van der Waals functional, with spin. DFT starts from a learned potential's guess (PET-MAD or PET-OMat) where that lies near the starting structure, and from the starting structure too where the guess goes far. A few collinear magnetic orders are tried wherever a moment survives, and the relaxation keeps the starting symmetry unless such an order lowers it. All this is at 0 K, for perfectly ordered crystals, without zero-point energy, spin–orbit coupling or a Hubbard U. VASP gives the energies, forces and stresses, and our own optimiser moves the atoms and the cell, with the stress corrected for the finite cutoff.", "caveats": ["This functional's exchange is a GGA's, which makes a magnetic insulator's gap far too narrow, or closes it. In our test rev-vdW-DF2 gave NiCl₂ 1.0 eV, where HSE06 gave 4.2."]}, "notes": ["This functional's exchange is a GGA's, which makes a magnetic insulator's gap far too narrow, or closes it. In our test rev-vdW-DF2 gave NiCl₂ 1.0 eV, where HSE06 gave 4.2."], "caution": "Some of these results are doubtful; see the notes after them.", "values": {"volume_Å3_per_atom": 26.74, "density_g_per_cm3": 4.45, "formation_energy_eV_per_atom": -0.735, "band_gap_eV": 1.82, "least_direct_gap_eV": 1.84, "magnetic_order": "antiferromagnetic", "net_spin_moment_μB_per_formula_unit": 0.0, "largest_atomic_spin_moment_μB": 4.37}, "structure": {"cell": {"a": 3.872, "c": 6.18}, "sites": [["Mn", "1a", 0, 0, 0], ["Br", "2d", "1/3", "2/3", 0.2474]], "relaxed_in": "rVV10", "starting_structure": "a calculated one from the Materials Project", "before_relaxation": {"space_group": "P-3m1", "cell": {"a": 3.871, "c": 6.483}, "sites": [["Mn", "1a", 0, 0, 0], ["Br", "2d", "1/3", "2/3", 0.2321]]}}, "notes_on_the_results": {"notes": ["Relaxed MnBr₂: space group P-3m1, 3 atoms in the primitive cell, 26.74 Å³ per atom, 4.45 g/cm³", "Neighbours: Mn has 6 Br at 2.71 Å [MnBr₆ octahedron]. Br has 3 Mn at 2.71 Å. The shortest Mn–Mn distance is 3.87 Å.", "The strongest bonds, judged by their lengths, form layers, and the shortest contact between those is Br–Br at 3.84 Å.", "DFT ends in this structure both from the starting structure and from a learned potential's guess.", "Formation energy: −0.735 eV per atom, from antiferromagnetic γ-Mn (space group I4/mmm, not its usual form) and solid Br₂ (space group Cmce).", "Magnetism: antiferromagnetic, with no net moment. Spins are opposed in 2/3 of the Mn–Mn pairs at 3.87 Å. The moments within atomic spheres, whose radii are about 0.4 of each atom's shortest bond and so grow with it, are Mn ±4.37, Br ±0.03 μB.", "This is the lowest state found from six collinear starts. On the structure relaxed from parallel spins, rougher runs with fewer k-points give the states these energies in meV per Mn, by the share of Mn–Mn pairs that are opposed: this order (2/3 at 3.89 Å, all at 6.19 Å and 1/3 at 6.73 Å), −23; 2/3 at 3.89 Å, none at 6.19 Å and 1/3 at 6.73 Å, −23; 2/3 at 3.89 Å, none at 6.19 Å and 2/3 at 6.73 Å, −21; 2/3 at 3.89 Å, all at 6.19 Å and 2/3 at 6.73 Å, −20; parallel, 0. With each relaxed and with the full k-points, this state lies 24 meV per Mn below parallel spins. The list leaves out further states, from −4.9 up.", "By our own fit to the orders' energies, the Mn–Mn pairs at 3.89 Å favour opposed spins, yet this order has 1/3 of them parallel. So a non-collinear order, which this search leaves out, is likely to be lower.", "This order shifts atoms by up to 0.03 Å, which is averaged out in the structure above. Before that averaging, Mn has 6 Br (4 at 2.70 and 2 at 2.73 Å).", "Band gap (rVV10): 1.82 eV, indirect. The least direct gap is 1.84 eV. That is in the zone of the magnetic cell, which is 4 times as large as the crystal's primitive cell and folds its bands."]}, "run_times": {"this_calculation": ["VASP, rVV10 single point, 11 runs (spin-polarised, light settings): from 18 s (3 atoms, 72 k-points) to 1.9 min (12 atoms, 48 k-points) on 16 vCPUs, summing to 7.8 min.", "The learned potential PET-OMat, finite-difference Hessian to precondition DFT's relaxation, 6 runs: from 9 s to 11 s (both of those: 3 atoms) on 4 vCPUs (Intel Xeon), summing to 59 s.", "VASP, rVV10 relaxation, 6 runs (spin-polarised): from 81 s (3 atoms, 75 k-points, 3 steps) to 8.3 min (12 atoms, 72 k-points, 3 steps) on 16 vCPUs (AMD EPYC), summing to 21 min.", "VASP, rVV10 single point with band energies (12 atoms, 72 k-points, bands at 191 k-points, spin-polarised): 15 min on 16 vCPUs (AMD EPYC).", "Together these used 12 vCPU-hours."]}}